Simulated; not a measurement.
{"fragment": "AlH3(N(CH3)3)", "formula": "AlC3H12N", "covered_by": "N(CH3)2*, 4 in the cell, or 3.6 a nm²", "face": "Mo(110)", "about": "Part of a network of reactions for the thermal atomic layer deposition of Mo on itself. The slab was cut from the crystal at rev-vdW-DF2's lattice (a = 3.149 Å), and is 6.7 Å thick, with its lowest 50% of atoms held. In rev-vdW-DF2's tests of this slab with Cl, CO and an adatom, a finer k-mesh than the energies' moved an energy of adsorption by up to 0.03 eV (1.5%), a wider cell (where the site was the same) by 0.02 eV (0.8%), and more held layers by 0.02 eV (0.9%), where the percentages are of those energies' mean size. ", "method": "Plane-wave PAW DFT in our DFT code. rev-vdW-DF2 made the structures and vibrations, from starts that learned potentials proposed, and r²SCAN+rVV10, optB88-vdW and RPBE are single points on those structures. optB88-vdW is close kin to rev-vdW-DF2, so their agreement shows little. RPBE has no dispersion, so it binds large fragments too weakly, to the slab and to each other. A star marks what is adsorbed. Energies are electronic, with no zero-point energy unless they say so. PET-MAD ran with D3 dispersion. The slab is Mo64, with its lowest 32 atoms held, in a cell of 1.12 nm² by 25 Å, with a dipole correction. Its k-mesh is 2×2 shifted for structures and 3×3 for energies, which are extrapolated from a Gaussian smearing of 0.2 eV. Each energy had a search for lower electronic states. rev-vdW-DF2's also tested for a magnet, and the other methods have spin only where it found one. In a bond or a structure the slab's atoms are marked (s) and the layer's (l), and z is from the slab's highest atom under the layer alone. Atoms count as bonded within 1.22 times the sum of their covalent radii plus 0.1 Å, and hollows of different stacking aren't told apart. Wavenumbers are with the slab held still, so by the reduced mass the stretch of a bond to one of its atoms is too low, by up to about half where that atom is much the lighter. The layer is held still too, so the stretch of a heavy atom's bond to one of its light atoms can be several times too low. The layer's copies are spectators, and whatever the equation names is added to them. Every structure has that same count, which stay whole on the slab but are arranged anew, and its energy is taken against the layer alone, as its own search arranged it, which needn't be the lowest way. What is added can squeeze the spectators into the rest of a small cell, which can cost more than on a wide face at this coverage. Only a metal atom that is added, bare or in a complex, may bond to spectators, and not if one of its ligands is their like. Any other bond to one counts as another species, and so as another step. Whether such a layer would form, or last at a process's temperature, isn't tested here.", "the_layer_alone_in_rev-vdW-DF2": {"copies_by_their_bonds": {"N to 2 Mo": 4}}, "known_errors": ["Against 9 binding energies of H, O and small molecules on Ru, Rh and Ir, derived from measurements, the mean absolute error was 0.33 eV (29% of the mean size) in rev-vdW-DF2, 0.49 (43%) in r²SCAN+rVV10, 0.33 (29%) in optB88-vdW and 0.29 (25%) in RPBE. In rev-vdW-DF2, all of them were too strong. RPBE's error is mostly that of NH₃ and two alkanes, which it binds too weakly or not at all. In rev-vdW-DF2, 7 differences between them of over 0.2 eV (0.61 on average) were 25% off, and 100% had the right sign. So rev-vdW-DF2 missed our pass mark (0.2 eV and 25%, with differences under 50% off and 85% right in sign). Trends between faces are barely tested. No measured case had a halogen, a precursor or a large ligand, or was on Mo or a compound.", "In all 26 whole reactions that were checked against tabulated enthalpies (of metal halides, carbonyls and RuO₄), all four methods put the way from the gaseous precursor to the film too far uphill, by a mean 1.6 to 1.9 eV a molecule (47% to 57% of the mean size). Their spread doesn't show this error, and how it's shared among the steps is unknown.", "That check is of clean faces. Among spectators only two values were checked, water's binding among O on Ru and CO's barrier to burning among O on Rh (with 0.44 of a layer, against the measured 0.5), and the mean absolute error was 0.18 eV (20% of the mean size) in rev-vdW-DF2, 0.33 (37%) in r²SCAN+rVV10, 0.18 (21%) in optB88-vdW and 0.27 (30%) in RPBE. These are too few for a pass.", "A lower arrangement may exist. A fragment that is no step's reactant has seldom had such a start.", "Of 161 random states and tops on covered faces, a search twice as long from another seed found one lower by over 0.1 eV for 29 (18%), by 1.12 eV at most, and only a higher one for 25. It found one for 1 of the 2 that had none.", "In 14 random cases with no spin in the narrower cells, VASP's r²SCAN+rVV10 gave the saddles' heights over their two ends within 0.008 eV of this program's on average (1.0% of their mean size), and 0.04 eV at worst."], "search": "The learned potential PET-MAD relaxed 56 starts, and then 32 changes to the lowest. The starts brought the free molecule down onto the layer or into a hole in it, or took its poses from the clean face, so a lower form may lie behind a barrier. Some were set aside, as it broke up (10 starts). Another learned potential relaxed the lowest again. DFT relaxed 3 of the proposed structures.", "reaction": "AlH3(N(CH3)3)(g) → AlH3(N(CH3)3)*", "its_energy_eV": {"covered": {"rev-vdW-DF2": -2.25, "r²SCAN+rVV10": -2.67, "optB88-vdW": -2.2, "RPBE": -0.53, "range": "2.14 eV, 112% of their mean size (0.47 eV without RPBE)", "signs": "agree"}, "clean": {"rev-vdW-DF2": -3.54, "r²SCAN+rVV10": -3.95, "optB88-vdW": -3.43, "RPBE": -2.6}}, "rise_from_the_clean_face_eV": {"rev-vdW-DF2": 1.29, "r²SCAN+rVV10": 1.29, "optB88-vdW": 1.23, "RPBE": 2.06, "range": "0.83 eV, 57% of their mean size (0.06 eV without RPBE)", "signs": "agree"}, "entrance": "PET-MAD pressed the molecule through the layer onto the slab and lifted it off in several ways, and DFT relaxed only the highest point of the lowest one or two, with the height of its centre held and springs that keep its bonds from stretching far, which can raise it. A point whose layer then moved by over 0.8 Å is passed over, so the easiest way in may be lower. It lay 5.8 Å from the slab, and at -0.15 eV against the free molecule in rev-vdW-DF2. So no clear barrier over the gas was seen, but the potential may hide one further in.", "in_rev-vdW-DF2": {"bonded": "Al to 3 Mo; H to 1 Mo (×3)", "bonded_on_the_clean_face": "Al to 3 Mo; H to 1 Mo (×3)", "bonds_to_the_slab_Å": {"Al1–Mo(s)": [2.56, 2.58, 2.65], "H15–Mo(s)": [1.84], "H16–Mo(s)": [1.86], "H17–Mo(s)": [1.87]}, "own_bonds_Å": {"Al1–N6": 2.05, "C2–N6": 1.49, "N6–C7": 1.48, "N6–C11": 1.48, "Al1–H15": 1.79, "Al1–H16": 1.78, "Al1–H17": 1.78}, "bader_charge_e": -0.08, "bader_charges_e": {"Al1": 1.86, "C2": 0.28, "N6": -1.12, "C7": 0.28, "C11": 0.28}, "work_function_eV": {"the_layer_alone": 3.21, "with_it": 2.26}, "wavenumbers_cm-1": "53 61 88 140 152 177 232 256 276 289 297 330 391 414 418 438 463 516 805 982 984 1035 1067 1081 1084 1130 1145 1217 1228 1229 1367 1384 1389 1395 1419 1428 1429 1433 1447 1448 1460 1472 2919 2923 2928 3002 3009 3012 3032 3043 3052", "to_the_nearest_spectators_Å": ["H8–H(l) 2.07", "H16–H(l) 2.25", "H3–H(l) 2.31"], "structure_Å": "Al1 0.00 0.00 1.86; C2 1.17 -1.04 4.27; H3 2.13 -0.74 3.82; H4 1.27 -1.09 5.37; H5 0.88 -2.02 3.87; N6 0.14 -0.03 3.90; C7 -1.18 -0.42 4.48; H8 -1.46 -1.41 4.10; H9 -1.94 0.31 4.16; H10 -1.11 -0.44 5.58; C11 0.53 1.30 4.41; H12 1.50 1.59 3.99; H13 0.59 1.28 5.51; H14 -0.23 2.04 4.10; H15 1.38 1.14 1.78; H16 -1.47 1.01 1.83; H17 -0.57 -1.68 1.80; Mo(s) 1.40 0.97 -0.06; Mo(s) -1.56 1.03 -0.03; Mo(s) -0.50 -1.64 -0.07; H(l) -2.34 -3.06 3.20; H(l) -3.40 1.91 2.54; H(l) 4.32 -0.58 3.13"}, "doubts": ["Some of these results are doubtful; see the notes after them."], "notes_on_the_results": {"doubts": ["On PET-MAD 10 of 56 starts of AlH3(N(CH3)3)* broke up, so it may split where it reaches the slab, as most of those starts put it in a ready hole in the layer. Its state is only the lowest that stayed whole.", "In rev-vdW-DF2 1 of 3 starts of AlH3(N(CH3)3)* on the clean face didn't stay as they were. The lowest of those became AlH2(N(CH3)3)* + H*, 0.11 eV above the given state, which may be short-lived.", "On PET-MAD 71 of 112 starts of AlH3(N(CH3)3)* on the clean face broke up, so it may split as it lands. Its state is only the lowest that stayed whole."]}, "run_times": ["a search for a fragment's layers with the learned potential PET-MAD (136 atoms): 2,316 s on 16 vCPUs (AMD EPYC).", "anneals by molecular dynamics, and relaxations with a learned potential, and not DFT (100 atoms): 126 s on one shared H100.", "relaxations with a learned potential, and not DFT, 2 runs (100 to 117 atoms): 2 to 5 s each on one shared H100.", "rev-vdW-DF2 relaxation of a slab in our DFT code, 8 runs (100 to 117 atoms): 68 to 466 s each on 16 vCPUs (AMD EPYC, Intel Xeon).", "rev-vdW-DF2 single point on a slab in our DFT code, with a search for lower electronic states, 6 runs (100 to 117 atoms): 47 to 936 s each on 16 vCPUs (AMD EPYC, Intel Xeon).", "a search for a fragment's poses with the learned potential PET-MAD (81 atoms): 736 s on 16 vCPUs (Intel Xeon).", "a search for a fragment's poses among spectators with the learned potential PET-MAD (117 atoms): 1,405 s on 16 vCPUs (Intel Xeon).", "r²SCAN+rVV10 single point on a slab in our DFT code, with a search for lower electronic states, 4 runs (100 to 117 atoms): 133 to 739 s each on 16 vCPUs (AMD EPYC, Intel Xeon).", "optB88-vdW single point on a slab in our DFT code, with a search for lower electronic states, 4 runs (100 to 117 atoms): 53 to 161 s each on 16 vCPUs (AMD EPYC, Intel Xeon).", "RPBE single point on a slab in our DFT code, with a search for lower electronic states, 4 runs (100 to 117 atoms): 39 to 67 s each on 16 vCPUs (AMD EPYC, Intel Xeon).", "rev-vdW-DF2 force constants of an adsorbate by finite differences in our DFT code, 3 runs (117 atoms): 852 to 1,899 s each on 16 vCPUs (AMD EPYC, Intel Xeon).", "rev-vdW-DF2 relaxation with a molecule's height held in our DFT code, with the learned potential PET-MAD choosing the steps, 2 runs (117 atoms): 89 to 216 s each on 16 vCPUs (AMD EPYC, Intel Xeon)."]}